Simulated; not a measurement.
{"reaction": "InCl(OiPr)2 → InCl(OiPr) + OiPr", "what": "Loss of OiPr from chlorodiisopropoxoindium as a radical, in the gas", "ligands": {"OiPr": "isopropoxo"}, "about": "Each species is calculated as one uncharged molecule in vacuum, in its lowest form found, whatever its form in a real solid, liquid or vapour. Molecules are chosen to fill series, and some have never been made.", "series": ["Loss of OiPr from MCl(OiPr)2 as a radical, in the gas", "Loss of X from InClX2 as a radical, in the gas", "Loss of OiPr from In(OiPr)2Z as a radical, in the gas", "Loss of OiPr from In(OiPr)ₙCl₃₋ₙ as a radical, in the gas"], "method": {"program": "The DFT code, in Gaussian basis sets, with all electrons and scalar relativity (X2C).", "structures": "Shapes, conformers and spins were searched with the learned potential OrbMol-v2. The lowest few of each spin were then relaxed in PBE0-D3(BJ), which also gave the harmonic vibrations. That used x2c-TZVPPall on C and H, and the energies' basis on other atoms.", "energies": "Single points on those structures, each with a search for lower electronic states, in x2c-TZVPPall (quadruple zeta from K on) with added diffuse functions, and with no counterpoise correction. Open shells are unrestricted, and so is a singlet where that lowers it. Each species has the spin that is lowest in ωB97M-V, which is the main method. ωB97M(2) is a double hybrid.", "CCSD(T)": "On restricted Hartree–Fock orbitals, in x2c-TZVPPall, plus MP2's change on going to x2c-QZVPPall with added diffuse functions. Hf to Hg instead have cc-pwCVTZ-PP and cc-pwCVQZ-PP, with core potentials. The valence is correlated, with any shells just under it, and the rest is frozen. It isn't extrapolated to a complete basis.", "thermal_terms": "An ideal gas at 1 bar, of rigid rotors with PBE0-D3(BJ)'s unscaled harmonic vibrations. The entropy of modes under about 100 cm⁻¹ is damped by Grimme's formula. Only one conformer counts, so entropies and free energies of floppy molecules are rough. All the methods share these terms, and the spin–orbit shift.", "charges_and_bond_orders": "Intrinsic charges and spin populations come from the DFT code's own form of intrinsic atomic orbitals, and bond orders are Wiberg–Mayer indices in similar orbitals.", "spin_orbit_coupling": "Its shift is that of self-consistent two-component PBE0, in a triple-zeta basis with spin–orbit core potentials on heavy atoms. A light degenerate radical has its first-order lowering instead, and a free F, Cl or Br atom has its hydride's shift plus that lowering (an atom's from the DFT code's built-in PBE atom)."}, "check_against_measurements": "This reaction counts as unchecked, as the check had too few cases like it. On 36 measured main-group bond enthalpies (nearly all to H, halogens or alkyls, and none of them to Ga or In), ωB97M-V is off by a mean of 10 kJ/mol (3.1%), and passes the marks that were set beforehand.", "check_of_the_search": "Of 139 random reactions that were searched again, with 2.5 times the effort and other random starts, 0 of 263 species and 2 of 32 saddles came out over 4 kJ/mol lower. The largest fall in a barrier was 41 kJ/mol (13%). The reaction enthalpies moved by a mean of 0.1 kJ/mol (0.04%). That leaves out 1 whose repeat hadn't ended.", "products_less_reactants": {"enthalpy_at_298_K_kJ_per_mol": {"ωB97M-V": 296.4, "PBE0-D3(BJ)": 274.3, "r²SCAN-D4": 269.9, "ωB97M(2)": 305.0, "CCSD(T)": 306.6}, "agreement": "The 5 values agree on its sign. They span 37 kJ/mol, or 12% of ωB97M-V's.", "its_parts_kJ_per_mol": {"ωB97M-V electronic energy": 307.0, "spin–orbit shift": 0.0, "PBE0-D3(BJ) zero-point energy": -11.1, "heating to 298 K": 0.5}, "PBE0-D3(BJ)_entropy_at_298_K_J_per_mol_K": 195, "ωB97M-V_Gibbs_energy_at_1_bar_kJ_per_mol": {"298 K": 238, "500 K": 196, "700 K": 154}, "D3(BJ)_dispersion's_part_of_PBE0's_value_kJ_per_mol": 14.0}, "the_broken_bond_in_PBE0-D3(BJ)": {"ligand": "OiPr", "distances_Å": {"In–O": 1.976}, "bond_order": 0.78, "relaxed_force_constant_N_per_m": 287, "ligand's_intrinsic_charge_e": -0.42, "ligand's_Bader_charge_e": -0.59, "electronic_energy_to_part_the_unrelaxed_fragments_kJ_per_mol": 293, "their_relaxation_afterwards_kJ_per_mol": {"the rest": -5, "the ligand": -5}}, "ceilings_on_the_rate": {"method": "A rough ceiling, as no path was searched: the equilibrium constant, times the rate at which the two products would rejoin if every collision of hard spheres 5 Å across did so, and at most kT/h. A barrier to rejoining, a change of spin or the need to line up makes the real rate lower, perhaps by powers of ten. It's the forward rate alone, in the high-pressure limit, so a small molecule at a reactor's pressure can be far slower, and a surface far faster. The rates aren't checked against measurements, and an error of 10 kJ/mol changes one 8-fold at 300 °C. The methods share their entropies, whose error can be tenfold too, and isn't in the spread.", "200 °C": {"log10_of_the_rate_per_s": {"ωB97M-V": -12.5, "PBE0-D3(BJ)": -10.1, "r²SCAN-D4": -9.6, "ωB97M(2)": -13.4, "CCSD(T)": -13.6}, "spread_across_methods_in_powers_of_ten": 4.0, "in_ωB97M-V": {"set_by": "the products' parting", "ΔH_kJ_per_mol": 295, "log10_of_the_prefactor_of_exp(−ΔH/RT)_per_s": 20.0}}, "300 °C": {"log10_of_the_rate_per_s": {"ωB97M-V": -6.7, "PBE0-D3(BJ)": -4.7, "r²SCAN-D4": -4.3, "ωB97M(2)": -7.5, "CCSD(T)": -7.7}, "spread_across_methods_in_powers_of_ten": 3.3, "in_ωB97M-V": {"set_by": "the products' parting", "ΔH_kJ_per_mol": 294, "log10_of_the_prefactor_of_exp(−ΔH/RT)_per_s": 20.0}}, "400 °C": {"log10_of_the_rate_per_s": {"ωB97M-V": -2.7, "PBE0-D3(BJ)": -1.0, "r²SCAN-D4": -0.6, "ωB97M(2)": -3.4, "CCSD(T)": -3.5}, "spread_across_methods_in_powers_of_ten": 2.8, "in_ωB97M-V": {"set_by": "the products' parting", "ΔH_kJ_per_mol": 293, "log10_of_the_prefactor_of_exp(−ΔH/RT)_per_s": 20.0}}}, "species": [{"species": "InCl(OiPr)2", "name": "chlorodiisopropoxoindium", "formula": "C6H14ClInO2", "spin": "singlet", "starts_relaxed": {"by the learned potential": 40, "by DFT, until clearly higher": 3}, "in_PBE0-D3(BJ)": {"bonds_to_the_centre": [{"ligand": "Cl", "count": 1, "distances_Å": {"In–Cl": 2.318}, "bond_order": 0.9, "relaxed_force_constant_N_per_m": 207, "ligand's_intrinsic_charge_e": -0.37}, {"ligand": "OiPr", "count": 2, "distances_Å": {"In–O": 1.976}, "bond_order": 0.78, "relaxed_force_constant_N_per_m": 287, "ligand's_intrinsic_charge_e": -0.42}], "angles_degrees": {"Cl–In–O": [116, 124], "O–In–O": [120]}, "centre's_charge_e": {"intrinsic": 1.2, "Bader": 1.75}, "dipole_moment_D": 2.37, "highest_filled_level_eV": -7.77, "orbital_gap_eV": 5.88, "zero_point_energy_kJ_per_mol": 516.0, "entropy_at_298_K_J_per_mol_K": 503, "strongest_harmonic_infrared_bands_[cm⁻¹,km/mol]": [[999, 167], [1159, 153], [1195, 128], [3110, 107], [3131, 77]], "atoms_Å": "In 0.000 0.000 0.000; Cl 1.719 -1.513 0.356; C 1.641 2.015 2.272; C 0.187 1.644 2.496; C 0.039 0.453 3.423; O -0.486 1.433 1.270; H 2.131 2.279 3.212; H 1.716 2.866 1.594; H 2.189 1.171 1.841; H -0.323 2.503 2.951; H 0.559 -0.419 3.013; H 0.470 0.660 4.405; H -1.015 0.203 3.556; C -3.183 0.555 -0.986; C -2.057 0.673 -1.994; C -1.567 2.103 -2.128; O -0.994 -0.209 -1.686; H -4.043 1.161 -1.278; H -3.508 -0.483 -0.897; H -2.852 0.909 -0.002; H -2.425 0.337 -2.972; H -1.216 2.476 -1.158; H -2.367 2.767 -2.463; H -0.748 2.159 -2.846"}}, {"species": "InCl(OiPr)", "name": "chloro(isopropoxo)indium", "formula": "C3H7ClInO", "spin": "doublet", "⟨S²⟩_in_ωB97M-V": 0.757, "starts_relaxed": {"by the learned potential": 32, "by DFT, until clearly higher": 3}, "in_PBE0-D3(BJ)": {"bonds_to_the_centre": [{"ligand": "Cl", "count": 1, "distances_Å": {"In–Cl": 2.362}, "bond_order": 0.93, "relaxed_force_constant_N_per_m": 172, "ligand's_intrinsic_charge_e": -0.38}, {"ligand": "OiPr", "count": 1, "distances_Å": {"In–O": 2.018}, "bond_order": 0.84, "relaxed_force_constant_N_per_m": 210, "ligand's_intrinsic_charge_e": -0.36}], "angles_degrees": {"Cl–In–O": [112]}, "centre's_charge_e": {"intrinsic": 0.74, "Bader": 1.12}, "centre's_intrinsic_spin_population": 0.6, "dipole_moment_D": 3.93, "highest_filled_level_eV": -6.54, "orbital_gap_eV": 2.66, "zero_point_energy_kJ_per_mol": 256.9, "entropy_at_298_K_J_per_mol_K": 399, "strongest_harmonic_infrared_bands_[cm⁻¹,km/mol]": [[328, 68], [999, 38], [1197, 87], [1332, 62], [3106, 75]], "atoms_Å": "In 0.000 0.000 0.000; Cl -1.505 1.625 0.823; C 0.262 -2.763 -2.164; C -0.229 -2.944 -0.739; C 0.881 -3.395 0.192; O -0.879 -1.797 -0.261; H -0.551 -2.426 -2.808; H 1.062 -2.013 -2.193; H 0.664 -3.694 -2.569; H -1.006 -3.723 -0.744; H 0.505 -3.503 1.210; H 1.690 -2.655 0.198; H 1.306 -4.349 -0.126"}}, {"species": "OiPr", "name": "isopropoxyl radical", "formula": "C3H7O", "smiles": "CC(C)[O]", "spin": "doublet", "⟨S²⟩_in_ωB97M-V": 0.754}], "run_times": ["search over shapes, conformers and spins, with the learned potential OrbMol-v2, 3 runs (11 to 24 atoms): 14 to 126 s each on 4 vCPUs (AMD EPYC).", "PBE0-D3(BJ) relaxations and vibrations, in the DFT code (24 atoms): 295 s on 16 vCPUs (AMD EPYC).", "single points in four functionals, with PBE0's charges and bond orders, in the DFT code (24 atoms): 120 s on 16 vCPUs (AMD EPYC).", "PBE0-D3(BJ) relaxations and vibrations, in the DFT code (13 atoms): 218 s on 8 vCPUs (AMD EPYC).", "single points in four functionals, with PBE0's charges and bond orders, in the DFT code (13 atoms): 67 s on 8 vCPUs (AMD EPYC).", "PBE0-D3(BJ) relaxations and vibrations, in the DFT code (11 atoms): 35 s on 4 vCPUs (AMD EPYC).", "single points in four functionals, with PBE0's charges and bond orders, in the DFT code (11 atoms): 49 s on 4 vCPUs (AMD EPYC).", "PBE0 single points without and with spin–orbit coupling, in the DFT code (24 atoms): 26 s on 8 vCPUs (AMD EPYC).", "CCSD(T) in a triple-zeta basis, and MP2 in a quadruple-zeta one, in the DFT code (24 atoms): 32 s on one H200.", "PBE0 single points without and with spin–orbit coupling, in the DFT code, 2 runs (11 to 13 atoms): 33 to 111 s each on 4 vCPUs (AMD EPYC).", "CCSD(T) in a triple-zeta basis, and MP2 in a quadruple-zeta one, in the DFT code (13 atoms): 559 s on 16 vCPUs (AMD EPYC).", "CCSD(T) in a triple-zeta basis, and MP2 in a quadruple-zeta one, in the DFT code (11 atoms): 95 s on 8 vCPUs (AMD EPYC).", "PBE0-D3(BJ) single points of the two unrelaxed fragments, in the DFT code (13 atoms): 13 s on 8 vCPUs (AMD EPYC)."]}